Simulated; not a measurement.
{"material": "amorphous La₀.₇Ta₀.₃O₁.₅₄N₀.₁₇ on GaN", "family": "amorphous insulators on GaN and silicon carbide", "design": {"channel": "GaN", "host": "La", "guest": "Ta", "share": 0.3, "nitrogen": 0.1}, "what": "one periodic stack of amorphous La₀.₇Ta₀.₃O₁.₅₄N₀.₁₇ and GaN(0001), with two interfaces", "formula": "Ga120La26Ta11H18N127O65", "method": "Quenched from the melt with the learned potential PET-MAD, and partly relaxed in r²SCAN with the channel's inner planes held. The barriers use this stack's line-up, HSE06 edges for the channel, and dielectric-dependent PBE0 edges for the vibrating glass. The channel is two mirrored halves, whose backs are capped with hydrogen and face each other across a gap.", "check_against_measurements": {"summary": "Barriers for holes were compared with 18 photoemission values from three groups, mostly of simple oxides on GaN. A change of insulator within one group's values was 0.63 eV off, against 1.03 eV for predicting no change, but among the metal oxides alone it was hardly better than predicting no change. Barriers for electrons failed the same check (1.6 eV off, no better than no change), and oxynitrides, the interface's own dipole and the other properties are unchecked.", "properties": {"barrier for holes": {"bar": "missed, with an error in a change of 0.63 eV, where 0.5 was allowed and predicting no change gives 1.03", "least_change_taken_as_resolved": "0.65 eV"}}, "failed": {"barrier for electrons": "an error in a change of 1.63 eV, against a bar of 0.50 and 1.60 for predicting no change"}}, "known_limit": "Against 12 measured cases on GaN and SiC, ten of this method's conduction edges were within about 0.8 eV, as often high as low. MgO's was about 3 eV too low, and that of an oxide of Al and Ti 1.5 eV too high. So a change in the barrier for electrons between insulators was no better than predicting none.", "caveats": ["By our own rule, a cell is partly crystallised if its cations' strongest Bragg peak is over half a perfect crystal's. Glassy ones have 0.15 to 0.4 of it, and some lie between.", "The hybrid's gaps of these glasses can miss those of real films by about 2 eV either way. Silica's is 9.9 eV against a measured 8.9 (Afanas'ev and Stesmans, 2000), and MgO's barriers on GaN are 2.3 eV for holes and 0.1 for electrons, against a measured 1.2 and 2.8 (Supardan and colleagues, 2019)."], "against_photoemission": "This very pair wasn't compared. In the check's La₂O₃ on GaN, the barrier for holes is 0.97 eV below one group's measured value. Nitrogen moves the valence edge, and this design may miss by another amount.", "quench_ps": 13.8, "partly_crystallised": false, "strongest_bragg_peak_of_the_cations": 0.257, "barriers_ev": {"electrons": 1.962, "holes": -0.06}, "r2scan_gap_at_one_k_point_ev": 1.606, "largest_force_left_ev_angstrom": 0.066, "structure_from_learned_potential": {"lattice_angstrom": [[9.567, 5.524, 0.0], [-9.567, 5.524, 0.0], [0.0, 0.0, 47.581]], "sites_fractional": [["Ga", 0.0002, 0.4906, 0.5917], ["Ga", 0.17, 0.8239, 0.5908], ["Ga", 0.0, 0.9941, 0.5928], ["Ga", 0.1659, 0.3268, 0.5901], ["Ga", 0.3316, 0.6648, 0.5779], ["Ga", 0.331, 0.1613, 0.592], ["Ga", 0.4973, 0.5058, 0.5901], ["Ga", 0.6688, 0.8301, 0.5818], ["Ga", 0.4991, 0.0021, 0.5898], ["Ga", 0.6644, 0.3288, 0.5924], ["Ga", 0.8357, 0.6601, 0.5936], ["Ga", 0.8278, 0.1595, 0.589], ["N", 0.1606, 0.6571, 0.5744], ["N", 0.3315, 0.9959, 0.5764], ["N", 0.1645, 0.16, 0.5773], ["N", 0.329, 0.4954, 0.5744], ["N", 0.5017, 0.8339, 0.5759], ["N", 0.4982, 0.3347, 0.5784], ["N", 0.6711, 0.6639, 0.5763], ["N", 0.8357, 0.9963, 0.5757], ["N", 0.6645, 0.1653, 0.576], ["N", 0.8341, 0.4947, 0.5782], ["N", 0.0016, 0.8276, 0.5787], ["N", 0.9977, 0.3248, 0.5767], ["Ga", 0.1617, 0.6656, 0.5335], ["Ga", 0.3325, 1.0, 0.5355], ["Ga", 0.1666, 0.1651, 0.5359], ["Ga", 0.3326, 0.4957, 0.5334], ["Ga", 0.5018, 0.8367, 0.5329], ["Ga", 0.4998, 0.3323, 0.5364], ["Ga", 0.6679, 0.6638, 0.5345], ["Ga", 0.8369, 0.0023, 0.5343], ["Ga", 0.6669, 0.1679, 0.5352], ["Ga", 0.8331, 0.499, 0.5365], ["Ga", 0.9997, 0.8326, 0.5366], ["Ga", 0.0002, 0.3331, 0.5355], ["N", 0.0, 0.5, 0.5216], ["N", 0.1667, 0.8333, 0.5216], ["N", 0.0, 0.0, 0.5216], ["N", 0.1667, 0.3333, 0.5216], ["N", 0.3333, 0.6667, 0.5216], ["N", 0.3333, 0.1667, 0.5216], ["N", 0.5, 0.5, 0.5216], ["N", 0.6667, 0.8333, 0.5216], ["N", 0.5, 0.0, 0.5216], ["N", 0.6667, 0.3333, 0.5216], ["N", 0.8333, 0.6667, 0.5216], ["N", 0.8333, 0.1667, 0.5216], ["Ga", 0.0, 0.5, 0.4805], ["Ga", 0.1667, 0.8333, 0.4805], ["Ga", 0.0, 0.0, 0.4805], ["Ga", 0.1667, 0.3333, 0.4805], ["Ga", 0.3333, 0.6667, 0.4805], ["Ga", 0.3333, 0.1667, 0.4805], ["Ga", 0.5, 0.5, 0.4805], ["Ga", 0.6667, 0.8333, 0.4805], ["Ga", 0.5, 0.0, 0.4805], ["Ga", 0.6667, 0.3333, 0.4805], ["Ga", 0.8333, 0.6667, 0.4805], ["Ga", 0.8333, 0.1667, 0.4805], ["N", 0.1667, 0.6667, 0.4671], ["N", 0.3333, 1.0, 0.4671], ["N", 0.1667, 0.1667, 0.4671], ["N", 0.3333, 0.5, 0.4671], ["N", 0.5, 0.8333, 0.4671], ["N", 0.5, 0.3333, 0.4671], ["N", 0.6667, 0.6667, 0.4671], ["N", 0.8333, 1.0, 0.4671], ["N", 0.6667, 0.1667, 0.4671], ["N", 0.8333, 0.5, 0.4671], ["N", 0.0, 0.8333, 0.4671], ["N", 1.0, 0.3333, 0.4671], ["Ga", 0.1667, 0.6667, 0.4259], ["Ga", 0.3333, 1.0, 0.4259], ["Ga", 0.1667, 0.1667, 0.4259], ["Ga", 0.3333, 0.5, 0.4259], ["Ga", 0.5, 0.8333, 0.4259], ["Ga", 0.5, 0.3333, 0.4259], ["Ga", 0.6667, 0.6667, 0.4259], ["Ga", 0.8333, 1.0, 0.4259], ["Ga", 0.6667, 0.1667, 0.4259], ["Ga", 0.8333, 0.5, 0.4259], ["Ga", 0.0, 0.8333, 0.4259], ["Ga", 1.0, 0.3333, 0.4259], ["N", 0.0, 0.5, 0.4125], ["N", 0.1667, 0.8333, 0.4125], ["N", 0.0, 0.0, 0.4125], ["N", 0.1667, 0.3333, 0.4125], ["N", 0.3333, 0.6667, 0.4125], ["N", 0.3333, 0.1667, 0.4125], ["N", 0.5, 0.5, 0.4125], ["N", 0.6667, 0.8333, 0.4125], ["N", 0.5, 0.0, 0.4125], ["N", 0.6667, 0.3333, 0.4125], ["N", 0.8333, 0.6667, 0.4125], ["N", 0.8333, 0.1667, 0.4125], ["Ga", 0.0, 0.5, 0.3713], ["Ga", 0.1667, 0.8333, 0.3713], ["Ga", 0.0, 0.0, 0.3713], ["Ga", 0.1667, 0.3333, 0.3713], ["Ga", 0.3333, 0.6667, 0.3713], ["Ga", 0.3333, 0.1667, 0.3713], ["Ga", 0.5, 0.5, 0.3713], ["Ga", 0.6667, 0.8333, 0.3713], ["Ga", 0.5, 0.0, 0.3713], ["Ga", 0.6667, 0.3333, 0.3713], ["Ga", 0.8333, 0.6667, 0.3713], ["Ga", 0.8333, 0.1667, 0.3713], ["N", 0.1667, 0.6667, 0.3579], ["N", 0.3333, 1.0, 0.3579], ["N", 0.1667, 0.1667, 0.3579], ["N", 0.3333, 0.5, 0.3579], ["N", 0.5, 0.8333, 0.3579], ["N", 0.5, 0.3333, 0.3579], ["N", 0.6667, 0.6667, 0.3579], ["N", 0.8333, 1.0, 0.3579], ["N", 0.6667, 0.1667, 0.3579], ["N", 0.8333, 0.5, 0.3579], ["N", 0.0, 0.8333, 0.3579], ["N", 1.0, 0.3333, 0.3579], ["H", 0.3333, 1.0, 0.3365], ["H", 0.1667, 0.1667, 0.3365], ["H", 0.3333, 0.5, 0.3365], ["H", 0.5, 0.8333, 0.3365], ["H", 0.6667, 0.6667, 0.3365], ["H", 0.6667, 0.1667, 0.3365], ["H", 0.8333, 0.5, 0.3365], ["H", 0.0, 0.8333, 0.3365], ["H", 1.0, 0.3333, 0.3365], ["Ga", 0.9988, 0.4997, 0.0071], ["Ga", 0.148, 0.8168, 0.0016], ["Ga", 0.0051, 0.0093, 0.0006], ["Ga", 0.171, 0.3443, 0.9982], ["Ga", 0.3359, 0.6726, 0.9964], ["Ga", 0.3306, 0.1596, 0.9998], ["Ga", 0.5015, 0.4988, 0.9985], ["Ga", 0.6774, 0.832, 0.9963], ["Ga", 0.4991, 0.9974, 0.0067], ["Ga", 0.6711, 0.3412, 0.0014], ["Ga", 0.8592, 0.6764, 0.0018], ["Ga", 0.8329, 0.1593, 0.9966], ["N", 0.1688, 0.6635, 0.0144], ["N", 0.3262, 0.9877, 0.0131], ["N", 0.1716, 0.1772, 0.0131], ["N", 0.3397, 0.5095, 0.0123], ["N", 0.5083, 0.8334, 0.0119], ["N", 0.4989, 0.3297, 0.013], ["N", 0.6778, 0.6651, 0.0109], ["N", 0.833, 0.9992, 0.0131], ["N", 0.6686, 0.1682, 0.0116], ["N", 0.8362, 0.5028, 0.0166], ["N", 0.0059, 0.8486, 0.0169], ["N", 0.9954, 0.329, 0.0121], ["Ga", 0.1691, 0.6677, 0.0556], ["Ga", 0.3309, 0.999, 0.0552], ["Ga", 0.167, 0.1681, 0.0542], ["Ga", 0.3342, 0.5012, 0.0536], ["Ga", 0.5013, 0.8306, 0.0543], ["Ga", 0.4992, 0.3333, 0.0543], ["Ga", 0.668, 0.6666, 0.0534], ["Ga", 0.8329, 0.9991, 0.054], ["Ga", 0.6693, 0.1685, 0.0547], ["Ga", 0.8328, 0.5008, 0.0568], ["Ga", 0.0004, 0.8357, 0.0564], ["Ga", 0.9997, 0.3306, 0.0546], ["N", 0.0, 0.5, 0.068], ["N", 0.1667, 0.8333, 0.068], ["N", 0.0, 0.0, 0.068], ["N", 0.1667, 0.3333, 0.068], ["N", 0.3333, 0.6667, 0.068], ["N", 0.3333, 0.1667, 0.068], ["N", 0.5, 0.5, 0.068], ["N", 0.6667, 0.8333, 0.068], ["N", 0.5, 0.0, 0.068], ["N", 0.6667, 0.3333, 0.068], ["N", 0.8333, 0.6667, 0.068], ["N", 0.8333, 0.1667, 0.068], ["Ga", 0.0, 0.5, 0.1092], ["Ga", 0.1667, 0.8333, 0.1092], ["Ga", 0.0, 0.0, 0.1092], ["Ga", 0.1667, 0.3333, 0.1092], ["Ga", 0.3333, 0.6667, 0.1092], ["Ga", 0.3333, 0.1667, 0.1092], ["Ga", 0.5, 0.5, 0.1092], ["Ga", 0.6667, 0.8333, 0.1092], ["Ga", 0.5, 0.0, 0.1092], ["Ga", 0.6667, 0.3333, 0.1092], ["Ga", 0.8333, 0.6667, 0.1092], ["Ga", 0.8333, 0.1667, 0.1092], ["N", 0.1667, 0.6667, 0.1226], ["N", 0.3333, 1.0, 0.1226], ["N", 0.1667, 0.1667, 0.1226], ["N", 0.3333, 0.5, 0.1226], ["N", 0.5, 0.8333, 0.1226], ["N", 0.5, 0.3333, 0.1226], ["N", 0.6667, 0.6667, 0.1226], ["N", 0.8333, 1.0, 0.1226], ["N", 0.6667, 0.1667, 0.1226], ["N", 0.8333, 0.5, 0.1226], ["N", 0.0, 0.8333, 0.1226], ["N", 1.0, 0.3333, 0.1226], ["Ga", 0.1667, 0.6667, 0.1638], ["Ga", 0.3333, 1.0, 0.1638], ["Ga", 0.1667, 0.1667, 0.1638], ["Ga", 0.3333, 0.5, 0.1638], ["Ga", 0.5, 0.8333, 0.1638], ["Ga", 0.5, 0.3333, 0.1638], ["Ga", 0.6667, 0.6667, 0.1638], ["Ga", 0.8333, 1.0, 0.1638], ["Ga", 0.6667, 0.1667, 0.1638], ["Ga", 0.8333, 0.5, 0.1638], ["Ga", 0.0, 0.8333, 0.1638], ["Ga", 1.0, 0.3333, 0.1638], ["N", 0.0, 0.5, 0.1772], ["N", 0.1667, 0.8333, 0.1772], ["N", 0.0, 0.0, 0.1772], ["N", 0.1667, 0.3333, 0.1772], ["N", 0.3333, 0.6667, 0.1772], ["N", 0.3333, 0.1667, 0.1772], ["N", 0.5, 0.5, 0.1772], ["N", 0.6667, 0.8333, 0.1772], ["N", 0.5, 0.0, 0.1772], ["N", 0.6667, 0.3333, 0.1772], ["N", 0.8333, 0.6667, 0.1772], ["N", 0.8333, 0.1667, 0.1772], ["Ga", 0.0, 0.5, 0.2183], ["Ga", 0.1667, 0.8333, 0.2183], ["Ga", 0.0, 0.0, 0.2183], ["Ga", 0.1667, 0.3333, 0.2183], ["Ga", 0.3333, 0.6667, 0.2183], ["Ga", 0.3333, 0.1667, 0.2183], ["Ga", 0.5, 0.5, 0.2183], ["Ga", 0.6667, 0.8333, 0.2183], ["Ga", 0.5, 0.0, 0.2183], ["Ga", 0.6667, 0.3333, 0.2183], ["Ga", 0.8333, 0.6667, 0.2183], ["Ga", 0.8333, 0.1667, 0.2183], ["N", 0.1667, 0.6667, 0.2318], ["N", 0.3333, 1.0, 0.2318], ["N", 0.1667, 0.1667, 0.2318], ["N", 0.3333, 0.5, 0.2318], ["N", 0.5, 0.8333, 0.2318], ["N", 0.5, 0.3333, 0.2318], ["N", 0.6667, 0.6667, 0.2318], ["N", 0.8333, 1.0, 0.2318], ["N", 0.6667, 0.1667, 0.2318], ["N", 0.8333, 0.5, 0.2318], ["N", 0.0, 0.8333, 0.2318], ["N", 1.0, 0.3333, 0.2318], ["H", 0.3333, 1.0, 0.2532], ["H", 0.1667, 0.1667, 0.2532], ["H", 0.3333, 0.5, 0.2532], ["H", 0.5, 0.8333, 0.2532], ["H", 0.6667, 0.6667, 0.2532], ["H", 0.6667, 0.1667, 0.2532], ["H", 0.8333, 0.5, 0.2532], ["H", 0.0, 0.8333, 0.2532], ["H", 1.0, 0.3333, 0.2532], ["N", 0.185, 0.7553, 0.7353], ["O", 0.8247, 0.674, 0.8281], ["La", 0.5816, 0.727, 0.8048], ["O", 0.4926, 0.5268, 0.8409], ["Ta", 0.6323, 0.0862, 0.7646], ["O", 0.1422, 0.3163, 0.8166], ["O", 0.7365, 0.4073, 0.9655], ["O", 0.0691, 0.9243, 0.7424], ["O", 0.3326, 0.1482, 0.6305], ["O", 0.1441, 0.7335, 0.9067], ["O", 0.3829, 0.6751, 0.9029], ["La", 0.3008, 0.8331, 0.7807], ["O", 0.0618, 0.0382, 0.8406], ["N", 0.6388, 0.3956, 0.9099], ["La", 0.2514, 0.4303, 0.7765], ["Ta", 0.8858, 0.4254, 0.7717], ["O", 0.8008, 0.1214, 0.6267], ["Ta", 0.4701, 0.6029, 0.8754], ["O", 0.6576, 0.3183, 0.6312], ["La", 0.4992, 0.8122, 0.7053], ["O", 0.9464, 0.0271, 0.6912], ["O", 0.8877, 0.2003, 0.8502], ["La", 0.8891, 0.3986, 0.8595], ["N", 0.6527, 0.9564, 0.7431], ["O", 0.3092, 0.5763, 0.732], ["O", 0.5058, 0.9997, 0.6283], ["La", 0.288, 0.956, 0.6578], ["O", 0.0291, 0.4829, 0.6299], ["O", 0.5003, 0.0095, 0.6832], ["La", 0.8647, 0.8498, 0.8657], ["O", 0.2658, 0.7006, 0.6846], ["La", 0.6515, 0.503, 0.734], ["La", 0.4563, 0.165, 0.8848], ["La", 0.1497, 0.277, 0.8641], ["O", 0.8513, 0.8644, 0.783], ["O", 0.749, 0.977, 0.9034], ["Ta", 0.1505, 0.5912, 0.7167], ["La", 0.2849, 0.1373, 0.7451], ["O", 0.3248, 0.7248, 0.9604], ["Ta", 0.2364, 0.0516, 0.8243], ["O", 0.755, 0.912, 0.8352], ["La", 0.2962, 0.2891, 0.9362], ["O", 0.7969, 0.2234, 0.6756], ["O", 0.5648, 0.5319, 0.7837], ["La", 0.5368, 0.3644, 0.8166], ["O", 0.8267, 0.1236, 0.9583], ["O", 0.5828, 0.1276, 0.9306], ["O", 0.9652, 0.5599, 0.7068], ["La", 0.1344, 0.9073, 0.9343], ["O", 0.8237, 0.6451, 0.6323], ["O", 0.9998, 0.7115, 0.9724], ["O", 0.1482, 0.422, 0.6886], ["Ta", 0.9219, 0.7465, 0.7939], ["La", 0.6353, 0.0231, 0.851], ["La", 0.1509, 0.5364, 0.9247], ["O", 0.6882, 0.3176, 0.7605], ["O", 0.4469, 0.0434, 0.7538], ["La", 0.7018, 0.6178, 0.9358], ["O", 0.4643, 0.9513, 0.8872], ["O", 0.9124, 0.8654, 0.916], ["O", 0.0071, 0.0101, 0.962], ["Ta", 0.7217, 0.3155, 0.9307], ["O", 0.9782, 0.9889, 0.6313], ["O", 0.5018, 0.4873, 0.96], ["La", 0.8457, 0.4588, 0.6607], ["O", 0.8973, 0.3795, 0.9128], ["Ta", 0.0078, 0.7594, 0.7213], ["O", 0.8351, 0.2113, 0.7746], ["La", 0.9002, 0.0067, 0.7363], ["O", 0.2468, 0.0951, 0.9058], ["O", 0.3906, 0.3848, 0.7396], ["O", 0.0582, 0.8297, 0.6852], ["Ta", 0.8915, 0.0309, 0.9316], ["La", 0.485, 0.3746, 0.653], ["O", 0.3524, 0.6671, 0.7926], ["O", 0.3405, 0.2202, 0.8489], ["O", 0.0394, 0.1757, 0.9129], ["La", 0.0083, 0.197, 0.658], ["O", 0.0983, 0.1845, 0.7597], ["La", 0.2696, 0.7573, 0.8665], ["O", 0.2123, 0.7894, 0.6263], ["O", 0.1752, 0.3824, 0.9606], ["O", 0.19, 0.3458, 0.6285], ["O", 0.6459, 0.6762, 0.8914], ["O", 0.4804, 0.5508, 0.6263], ["Ta", 0.6543, 0.067, 0.6564], ["O", 0.6435, 0.2512, 0.8499], ["O", 0.4727, 0.748, 0.8511], ["O", 0.1295, 0.4922, 0.8732], ["La", 0.8393, 0.8179, 0.6637], ["O", 0.6867, 0.8221, 0.9574], ["N", 0.1125, 0.8532, 0.8049], ["Ta", 0.3167, 0.4271, 0.7053], ["O", 0.6671, 0.9107, 0.6682], ["O", 0.8196, 0.7349, 0.7171], ["La", 0.9418, 0.1168, 0.8059], ["O", 0.0541, 0.4618, 0.753], ["O", 0.2949, 0.2599, 0.689], ["La", 0.2694, 0.5744, 0.6441], ["O", 0.9138, 0.4504, 0.8094], ["N", 0.8941, 0.6097, 0.7638], ["O", 0.3081, 0.1195, 0.9628], ["N", 0.3335, 0.1655, 0.7937], ["O", 0.6544, 0.4364, 0.6891], ["N", 0.4622, 0.5677, 0.6859], ["La", 0.5291, 0.8856, 0.9293], ["O", 0.3433, 0.9758, 0.8399], ["O", 0.575, 0.9871, 0.7988], ["O", 0.3506, 0.4243, 0.8928]]}, "structure_after_r2scan": {"lattice_angstrom": [[9.567, 5.524, 0.0], [-9.567, 5.524, 0.0], [0.0, 0.0, 47.581]], "sites_fractional": [["Ga", 0.9951, 0.4889, 0.5918], ["Ga", 0.1693, 0.8241, 0.5909], ["Ga", 0.9988, 0.9957, 0.5929], ["Ga", 0.1661, 0.3295, 0.5904], ["Ga", 0.332, 0.6642, 0.5795], ["Ga", 0.3282, 0.1603, 0.592], ["Ga", 0.4982, 0.5079, 0.5896], ["Ga", 0.6677, 0.8297, 0.5834], ["Ga", 0.4981, 0.0034, 0.5901], ["Ga", 0.6601, 0.3315, 0.592], ["Ga", 0.8358, 0.662, 0.5938], ["Ga", 0.8244, 0.1583, 0.5898], ["N", 0.1602, 0.6561, 0.5748], ["N", 0.3305, 0.9957, 0.5762], ["N", 0.1631, 0.1616, 0.5771], ["N", 0.3287, 0.4959, 0.5739], ["N", 0.501, 0.8345, 0.576], ["N", 0.4939, 0.3343, 0.5776], ["N", 0.6723, 0.6658, 0.5758], ["N", 0.8335, 0.9964, 0.5756], ["N", 0.6631, 0.1672, 0.5761], ["N", 0.8322, 0.496, 0.5777], ["N", 0.0022, 0.8295, 0.5785], ["N", 0.9952, 0.324, 0.5769], ["Ga", 0.1622, 0.6653, 0.5341], ["Ga", 0.3324, 0.0001, 0.5357], ["Ga", 0.1663, 0.1654, 0.5362], ["Ga", 0.3324, 0.4962, 0.5336], ["Ga", 0.5017, 0.8365, 0.5336], ["Ga", 0.499, 0.3323, 0.5364], ["Ga", 0.6684, 0.6648, 0.5348], ["Ga", 0.8362, 0.0019, 0.5348], ["Ga", 0.6668, 0.1682, 0.5356], ["Ga", 0.8328, 0.4994, 0.5366], ["Ga", 0.9997, 0.8329, 0.5369], ["Ga", 0.9997, 0.3326, 0.536], ["N", 0.0, 0.5, 0.5216], ["N", 0.1667, 0.8333, 0.5216], ["N", 0.0, 0.0, 0.5216], ["N", 0.1667, 0.3333, 0.5216], ["N", 0.3333, 0.6667, 0.5216], ["N", 0.3333, 0.1667, 0.5216], ["N", 0.5, 0.5, 0.5216], ["N", 0.6667, 0.8333, 0.5216], ["N", 0.5, 0.0, 0.5216], ["N", 0.6667, 0.3333, 0.5216], ["N", 0.8333, 0.6667, 0.5216], ["N", 0.8333, 0.1667, 0.5216], ["Ga", 0.0, 0.5, 0.4805], ["Ga", 0.1667, 0.8333, 0.4805], ["Ga", 0.0, 0.0, 0.4805], ["Ga", 0.1667, 0.3333, 0.4805], ["Ga", 0.3333, 0.6667, 0.4805], ["Ga", 0.3333, 0.1667, 0.4805], ["Ga", 0.5, 0.5, 0.4805], ["Ga", 0.6667, 0.8333, 0.4805], ["Ga", 0.5, 0.0, 0.4805], ["Ga", 0.6667, 0.3333, 0.4805], ["Ga", 0.8333, 0.6667, 0.4805], ["Ga", 0.8333, 0.1667, 0.4805], ["N", 0.1667, 0.6667, 0.4671], ["N", 0.3333, 1.0, 0.4671], ["N", 0.1667, 0.1667, 0.4671], ["N", 0.3333, 0.5, 0.4671], ["N", 0.5, 0.8333, 0.4671], ["N", 0.5, 0.3333, 0.4671], ["N", 0.6667, 0.6667, 0.4671], ["N", 0.8333, 1.0, 0.4671], ["N", 0.6667, 0.1667, 0.4671], ["N", 0.8333, 0.5, 0.4671], ["N", 0.0, 0.8333, 0.4671], ["N", 1.0, 0.3333, 0.4671], ["Ga", 0.1667, 0.6667, 0.4259], ["Ga", 0.3333, 1.0, 0.4259], ["Ga", 0.1667, 0.1667, 0.4259], ["Ga", 0.3333, 0.5, 0.4259], ["Ga", 0.5, 0.8333, 0.4259], ["Ga", 0.5, 0.3333, 0.4259], ["Ga", 0.6667, 0.6667, 0.4259], ["Ga", 0.8333, 1.0, 0.4259], ["Ga", 0.6667, 0.1667, 0.4259], ["Ga", 0.8333, 0.5, 0.4259], ["Ga", 0.0, 0.8333, 0.4259], ["Ga", 1.0, 0.3333, 0.4259], ["N", 0.0, 0.5, 0.4125], ["N", 0.1667, 0.8333, 0.4125], ["N", 0.0, 0.0, 0.4125], ["N", 0.1667, 0.3333, 0.4125], ["N", 0.3333, 0.6667, 0.4125], ["N", 0.3333, 0.1667, 0.4125], ["N", 0.5, 0.5, 0.4125], ["N", 0.6667, 0.8333, 0.4125], ["N", 0.5, 0.0, 0.4125], ["N", 0.6667, 0.3333, 0.4125], ["N", 0.8333, 0.6667, 0.4125], ["N", 0.8333, 0.1667, 0.4125], ["Ga", 0.0, 0.5, 0.3713], ["Ga", 0.1667, 0.8333, 0.3713], ["Ga", 0.0, 0.0, 0.3713], ["Ga", 0.1667, 0.3333, 0.3713], ["Ga", 0.3333, 0.6667, 0.3713], ["Ga", 0.3333, 0.1667, 0.3713], ["Ga", 0.5, 0.5, 0.3713], ["Ga", 0.6667, 0.8333, 0.3713], ["Ga", 0.5, 0.0, 0.3713], ["Ga", 0.6667, 0.3333, 0.3713], ["Ga", 0.8333, 0.6667, 0.3713], ["Ga", 0.8333, 0.1667, 0.3713], ["N", 0.1667, 0.6667, 0.3579], ["N", 0.3333, 1.0, 0.3579], ["N", 0.1667, 0.1667, 0.3579], ["N", 0.3333, 0.5, 0.3579], ["N", 0.5, 0.8333, 0.3579], ["N", 0.5, 0.3333, 0.3579], ["N", 0.6667, 0.6667, 0.3579], ["N", 0.8333, 1.0, 0.3579], ["N", 0.6667, 0.1667, 0.3579], ["N", 0.8333, 0.5, 0.3579], ["N", 0.0, 0.8333, 0.3579], ["N", 1.0, 0.3333, 0.3579], ["H", 0.3333, 1.0, 0.3365], ["H", 0.1667, 0.1667, 0.3365], ["H", 0.3333, 0.5, 0.3365], ["H", 0.5, 0.8333, 0.3365], ["H", 0.6667, 0.6667, 0.3365], ["H", 0.6667, 0.1667, 0.3365], ["H", 0.8333, 0.5, 0.3365], ["H", 0.0, 0.8333, 0.3365], ["H", 1.0, 0.3333, 0.3365], ["Ga", 0.9994, 0.5031, 0.0056], ["Ga", 0.1506, 0.8195, 0.0007], ["Ga", 0.005, 0.0127, 0.0001], ["Ga", 0.1681, 0.3495, 0.9991], ["Ga", 0.3359, 0.6772, 0.9963], ["Ga", 0.3304, 0.1616, 0.9992], ["Ga", 0.4986, 0.4995, 0.9976], ["Ga", 0.676, 0.8359, 0.996], ["Ga", 0.4979, 0.9991, 0.0059], ["Ga", 0.6707, 0.3457, 0.0009], ["Ga", 0.8592, 0.6771, 0.0006], ["Ga", 0.8311, 0.162, 0.9968], ["N", 0.1687, 0.6655, 0.0147], ["N", 0.3263, 0.9906, 0.0133], ["N", 0.1717, 0.181, 0.0129], ["N", 0.3397, 0.5131, 0.0126], ["N", 0.5086, 0.8362, 0.0125], ["N", 0.498, 0.332, 0.0129], ["N", 0.6769, 0.6669, 0.0101], ["N", 0.833, 0.002, 0.0132], ["N", 0.667, 0.1716, 0.0116], ["N", 0.837, 0.5053, 0.0164], ["N", 0.006, 0.8507, 0.0161], ["N", 0.9926, 0.3312, 0.013], ["Ga", 0.1687, 0.6675, 0.0553], ["Ga", 0.3308, 0.9989, 0.0549], ["Ga", 0.167, 0.1686, 0.0538], ["Ga", 0.3346, 0.5021, 0.0535], ["Ga", 0.5014, 0.8313, 0.0541], ["Ga", 0.499, 0.3335, 0.0539], ["Ga", 0.6682, 0.6667, 0.0527], ["Ga", 0.8329, 0.9994, 0.0538], ["Ga", 0.669, 0.1688, 0.0543], ["Ga", 0.8333, 0.5011, 0.0563], ["Ga", 0.0003, 0.8359, 0.0557], ["Ga", 0.9991, 0.3314, 0.0545], ["N", 0.0, 0.5, 0.068], ["N", 0.1667, 0.8333, 0.068], ["N", 0.0, 0.0, 0.068], ["N", 0.1667, 0.3333, 0.068], ["N", 0.3333, 0.6667, 0.068], ["N", 0.3333, 0.1667, 0.068], ["N", 0.5, 0.5, 0.068], ["N", 0.6667, 0.8333, 0.068], ["N", 0.5, 0.0, 0.068], ["N", 0.6667, 0.3333, 0.068], ["N", 0.8333, 0.6667, 0.068], ["N", 0.8333, 0.1667, 0.068], ["Ga", 0.0, 0.5, 0.1092], ["Ga", 0.1667, 0.8333, 0.1092], ["Ga", 0.0, 0.0, 0.1092], ["Ga", 0.1667, 0.3333, 0.1092], ["Ga", 0.3333, 0.6667, 0.1092], ["Ga", 0.3333, 0.1667, 0.1092], ["Ga", 0.5, 0.5, 0.1092], ["Ga", 0.6667, 0.8333, 0.1092], ["Ga", 0.5, 0.0, 0.1092], ["Ga", 0.6667, 0.3333, 0.1092], ["Ga", 0.8333, 0.6667, 0.1092], ["Ga", 0.8333, 0.1667, 0.1092], ["N", 0.1667, 0.6667, 0.1226], ["N", 0.3333, 1.0, 0.1226], ["N", 0.1667, 0.1667, 0.1226], ["N", 0.3333, 0.5, 0.1226], ["N", 0.5, 0.8333, 0.1226], ["N", 0.5, 0.3333, 0.1226], ["N", 0.6667, 0.6667, 0.1226], ["N", 0.8333, 1.0, 0.1226], ["N", 0.6667, 0.1667, 0.1226], ["N", 0.8333, 0.5, 0.1226], ["N", 0.0, 0.8333, 0.1226], ["N", 1.0, 0.3333, 0.1226], ["Ga", 0.1667, 0.6667, 0.1638], ["Ga", 0.3333, 1.0, 0.1638], ["Ga", 0.1667, 0.1667, 0.1638], ["Ga", 0.3333, 0.5, 0.1638], ["Ga", 0.5, 0.8333, 0.1638], ["Ga", 0.5, 0.3333, 0.1638], ["Ga", 0.6667, 0.6667, 0.1638], ["Ga", 0.8333, 1.0, 0.1638], ["Ga", 0.6667, 0.1667, 0.1638], ["Ga", 0.8333, 0.5, 0.1638], ["Ga", 0.0, 0.8333, 0.1638], ["Ga", 1.0, 0.3333, 0.1638], ["N", 0.0, 0.5, 0.1772], ["N", 0.1667, 0.8333, 0.1772], ["N", 0.0, 0.0, 0.1772], ["N", 0.1667, 0.3333, 0.1772], ["N", 0.3333, 0.6667, 0.1772], ["N", 0.3333, 0.1667, 0.1772], ["N", 0.5, 0.5, 0.1772], ["N", 0.6667, 0.8333, 0.1772], ["N", 0.5, 0.0, 0.1772], ["N", 0.6667, 0.3333, 0.1772], ["N", 0.8333, 0.6667, 0.1772], ["N", 0.8333, 0.1667, 0.1772], ["Ga", 0.0, 0.5, 0.2183], ["Ga", 0.1667, 0.8333, 0.2183], ["Ga", 0.0, 0.0, 0.2183], ["Ga", 0.1667, 0.3333, 0.2183], ["Ga", 0.3333, 0.6667, 0.2183], ["Ga", 0.3333, 0.1667, 0.2183], ["Ga", 0.5, 0.5, 0.2183], ["Ga", 0.6667, 0.8333, 0.2183], ["Ga", 0.5, 0.0, 0.2183], ["Ga", 0.6667, 0.3333, 0.2183], ["Ga", 0.8333, 0.6667, 0.2183], ["Ga", 0.8333, 0.1667, 0.2183], ["N", 0.1667, 0.6667, 0.2318], ["N", 0.3333, 1.0, 0.2318], ["N", 0.1667, 0.1667, 0.2318], ["N", 0.3333, 0.5, 0.2318], ["N", 0.5, 0.8333, 0.2318], ["N", 0.5, 0.3333, 0.2318], ["N", 0.6667, 0.6667, 0.2318], ["N", 0.8333, 1.0, 0.2318], ["N", 0.6667, 0.1667, 0.2318], ["N", 0.8333, 0.5, 0.2318], ["N", 0.0, 0.8333, 0.2318], ["N", 1.0, 0.3333, 0.2318], ["H", 0.3333, 1.0, 0.2532], ["H", 0.1667, 0.1667, 0.2532], ["H", 0.3333, 0.5, 0.2532], ["H", 0.5, 0.8333, 0.2532], ["H", 0.6667, 0.6667, 0.2532], ["H", 0.6667, 0.1667, 0.2532], ["H", 0.8333, 0.5, 0.2532], ["H", 0.0, 0.8333, 0.2532], ["H", 1.0, 0.3333, 0.2532], ["N", 0.1601, 0.7611, 0.7362], ["O", 0.7838, 0.6868, 0.8257], ["La", 0.5648, 0.7426, 0.8053], ["O", 0.4379, 0.5133, 0.8425], ["Ta", 0.6104, 0.0973, 0.7641], ["O", 0.1257, 0.3305, 0.8166], ["O", 0.7312, 0.4238, 0.9656], ["O", 0.0341, 0.9258, 0.7428], ["O", 0.3193, 0.1423, 0.6301], ["O", 0.134, 0.7405, 0.9065], ["O", 0.3777, 0.699, 0.9031], ["La", 0.2816, 0.8458, 0.7831], ["O", 0.0477, 0.0565, 0.8419], ["N", 0.6671, 0.4212, 0.9074], ["La", 0.2516, 0.4433, 0.7775], ["Ta", 0.8601, 0.4356, 0.7728], ["O", 0.7882, 0.1128, 0.6269], ["Ta", 0.4479, 0.6099, 0.876], ["O", 0.6422, 0.3313, 0.63], ["La", 0.4724, 0.8092, 0.7068], ["O", 0.9254, 0.03, 0.6902], ["O", 0.8716, 0.2182, 0.8504], ["La", 0.8744, 0.4125, 0.8608], ["N", 0.6335, 0.975, 0.7408], ["O", 0.285, 0.5753, 0.7321], ["O", 0.4987, 0.9998, 0.6281], ["La", 0.2702, 0.9514, 0.6592], ["O", 0.0102, 0.4774, 0.63], ["O", 0.484, 0.0079, 0.6828], ["La", 0.8464, 0.8657, 0.8648], ["O", 0.2436, 0.7091, 0.6857], ["La", 0.6256, 0.5001, 0.7322], ["La", 0.4562, 0.1925, 0.8877], ["La", 0.1426, 0.2954, 0.8632], ["O", 0.8158, 0.8699, 0.7808], ["O", 0.7338, 0.9798, 0.904], ["Ta", 0.123, 0.594, 0.7188], ["La", 0.2523, 0.1346, 0.7468], ["O", 0.3275, 0.7452, 0.9617], ["Ta", 0.217, 0.06, 0.8249], ["O", 0.745, 0.9342, 0.8343], ["La", 0.258, 0.2761, 0.9378], ["O", 0.7804, 0.2197, 0.675], ["O", 0.5168, 0.532, 0.7842], ["La", 0.5146, 0.3746, 0.8175], ["O", 0.816, 0.1298, 0.9587], ["O", 0.5861, 0.1511, 0.9297], ["O", 0.9411, 0.5631, 0.7068], ["La", 0.1193, 0.9062, 0.9332], ["O", 0.8279, 0.6538, 0.632], ["O", 0.0044, 0.711, 0.9723], ["O", 0.1187, 0.4278, 0.6887], ["Ta", 0.8918, 0.7581, 0.7926], ["La", 0.618, 0.0425, 0.8482], ["La", 0.1535, 0.5487, 0.9242], ["O", 0.6644, 0.3253, 0.7594], ["O", 0.4215, 0.05, 0.7546], ["La", 0.6799, 0.6206, 0.9334], ["O", 0.4516, 0.9755, 0.8863], ["O", 0.8941, 0.8648, 0.9167], ["O", 0.0071, 0.0251, 0.9617], ["Ta", 0.733, 0.3353, 0.9312], ["O", 0.9721, 0.9925, 0.6307], ["O", 0.4837, 0.4825, 0.9594], ["La", 0.822, 0.4525, 0.6614], ["O", 0.9083, 0.3902, 0.9146], ["Ta", 0.9825, 0.762, 0.7222], ["O", 0.8104, 0.2225, 0.776], ["La", 0.875, 0.0181, 0.7353], ["O", 0.2327, 0.0988, 0.9063], ["O", 0.3685, 0.3791, 0.737], ["O", 0.0432, 0.8367, 0.6861], ["Ta", 0.875, 0.0298, 0.932], ["La", 0.4544, 0.3759, 0.6526], ["O", 0.3365, 0.6801, 0.7922], ["O", 0.3283, 0.2214, 0.8506], ["O", 0.0211, 0.1747, 0.9128], ["La", 0.0043, 0.2026, 0.6582], ["O", 0.0742, 0.1932, 0.7593], ["La", 0.2604, 0.772, 0.8658], ["O", 0.2085, 0.7879, 0.6264], ["O", 0.1611, 0.3939, 0.9623], ["O", 0.1924, 0.356, 0.6283], ["O", 0.6286, 0.6752, 0.8887], ["O", 0.4869, 0.5644, 0.6248], ["Ta", 0.6402, 0.0572, 0.6573], ["O", 0.6253, 0.2642, 0.8498], ["O", 0.4647, 0.7618, 0.8517], ["O", 0.1304, 0.513, 0.8718], ["La", 0.8272, 0.8189, 0.6638], ["O", 0.6837, 0.8345, 0.9573], ["N", 0.0799, 0.8711, 0.8043], ["Ta", 0.2855, 0.4265, 0.7049], ["O", 0.6439, 0.8968, 0.669], ["O", 0.7928, 0.731, 0.7143], ["La", 0.9293, 0.1316, 0.805], ["O", 0.0291, 0.4729, 0.7542], ["O", 0.2495, 0.2597, 0.6856], ["La", 0.2471, 0.5833, 0.6463], ["O", 0.8804, 0.4663, 0.8106], ["N", 0.867, 0.6185, 0.7629], ["O", 0.3028, 0.1163, 0.9626], ["N", 0.307, 0.1803, 0.7948], ["O", 0.6259, 0.431, 0.6877], ["N", 0.4265, 0.5623, 0.684], ["La", 0.5195, 0.9068, 0.9283], ["O", 0.3225, 0.9691, 0.8341], ["O", 0.5546, 0.9908, 0.7978], ["O", 0.3304, 0.4386, 0.8978]]}, "definitions": "The barrier for holes is the channel's valence edge less the insulator's, and that for electrons is the insulator's conduction edge less the channel's. By our own rule, the glass's valence edge passes over one filled level for every 20 anions, which in oxides usually puts it 0.2 to 0.7 eV under the highest, and with nitrogen can put it further. Its conduction edge passes over up to as many empty levels that are spread over fewer than ten atoms.", "run_times": ["r²SCAN and HSE06 on the channel's crystal (4 atoms): 11 s on 16 vCPUs (Intel Xeon).", "melt, quench and vibrations of the glass with PET-MAD, 6 runs (92 atoms): 1,870 to 2,048 s each on 4 vCPUs (AMD EPYC).", "r²SCAN relaxation of the glass in the DFT code, 6 runs (92 atoms): 279 to 1,117 s each on 16 vCPUs (AMD EPYC, Intel Xeon).", "levels of the glass in the DFT code, once with HSE06 and twice with dielectric-dependent PBE0, 6 runs (92 atoms): 365 to 892 s each on 16 vCPUs (Intel Xeon).", "melt and quench of the insulator on the channel with PET-MAD, 10 runs (277 atoms): 1,135 to 2,462 s each on 16 vCPUs (AMD EPYC).", "r²SCAN relaxation of the stack in the DFT code, 10 runs (367 atoms): 418 to 1,374 s each on 16 vCPUs (AMD EPYC, Intel Xeon)."]}